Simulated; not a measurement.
{"formula": "AlF3", "space_group": "Cmcm", "property": "core-level shift in X-ray photoemission", "of": {"line": "Al 2p", "reference": "aluminium, in space group 225"}, "method": {"name": "r²SCAN without spin–orbit coupling, with a core electron taken out of one atom in a supercell of 96 atoms, and the valence electrons relaxed (ΔSCF). Our own script subtracts the reference crystal's result", "program": "VASP 6.6.1, with our DFT code and pydefect 0.10.1 for a charged supercell's images", "known_error": "Our only tests on halides were five lines of Cl, Br and I, whose shifts lay from 0.3 eV below rough measured ones to 1.7 above them, and in oxides with a gap most shifts were about 1 eV too high."}, "notes": ["The hole leaves the supercell charged. The screening part includes a correction of +1.06 eV for its periodic images, with the electrons' permittivity of 1.8 that our DFT code gives in r²SCAN.", "Where Al is bonded to oxygen or fluorine, as here, its line is less sure than usual. In our tests on oxides, a second code's shifts differed from VASP's by 0.3 to 0.5 eV.", "Counted from the valence band's top, as the known error's measurements of such crystals are too, a shift tells as much of that top as of the atom's charge. Counted from the Fermi level, as most spectra are, the line would lie higher by up to that top's real distance from the conduction band. The top is r²SCAN's, whose error differs between kinds of state, so a small shift between two crystals with unlike tops may be the functional's.", "The sites of Al are numbered as the structure lists them, and a value without a site is the mean over its atoms.", "A positive shift is a higher binding energy than the reference's. The initial-state part is from the level's depth in the ground state, and the screening part is positive where the hole is screened less well than in the reference. Satellites, vibrations and surfaces are left out.", "The level's depth is from the crystal's own cell, and the screening part from two runs of the supercell with the same settings, with the hole and without. There the hole's atom is a species of its own, and the others may have softer PAW files.", "The reference was calculated at its measured structure.", "The remaining notes are on the crystal's structure and ground state.", "A real form can lie above another if it is made at high pressure or temperature. DFT can also misrank two forms, as r²SCAN puts rutile above anatase, and hcp Co above bcc.", "The gap of a halide in r²SCAN is typically 25 to 35% too narrow, by our tests."], "values": {"binding_energy_from_the_valence_band_top_eV": 72.13, "binding_energy_shift_eV": -0.57, "initial_state_part_eV": -4.34, "screening_part_eV": 3.77, "binding_energy_from_the_valence_band_top_by_site_eV": {"Al1": 72.11, "Al2": 72.14}, "binding_energy_shift_by_site_eV": {"Al1": -0.59, "Al2": -0.56}, "initial_state_part_by_site_eV": {"Al1": -4.33, "Al2": -4.34}, "screening_part_by_site_eV": {"Al1": 3.75, "Al2": 3.78}, "counted_from": "the valence band's top", "reference_counted_from": "the Fermi level"}, "structure": {"cell": {"a": 6.927, "b": 11.936, "c": 7.083}, "sites": [["Al", "4a", 0, 0, 0], ["Al", "8d", 0.25, 0.25, 0], ["F", "4c", 0, 0.0274, 0.25], ["F", "8f", 0, 0.2861, 0.0355], ["F", "8g", 0.2223, 0.7269, 0.25], ["F", "16h", 0.1841, 0.1051, 0.5313]], "relaxed_in": "r²SCAN", "starting_structure": "a measured one from the Crystallography Open Database"}, "ground_state": {"method": "r²SCAN", "program": "our DFT code", "energy_above_hull_meV_per_atom": 8, "magnetic_order": "none"}, "notes_on_the_results": {"notes": ["The remaining notes are on the crystal's structure and ground state.", "The crystal lies 8 meV per atom above another structure of this formula, a measured one (COD 1000467) in space group R-3c."]}, "run_times": {"this_property": ["Our DFT code, r²SCAN DFPT permittivity and Born charges with their ground state (24 atoms, 36 k-points, further k-points of its own for the field's response): 9 s on 16 vCPUs (AMD EPYC).", "pydefect, image-charge correction: 2 s on 4 vCPUs (Intel Xeon).", "Its runs, timed or not, include those on its reference."]}}